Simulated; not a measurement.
{"formula": "Na4P4O12·4H2O", "space_group": "P2_1/c", "property": "relaxed structure and formation energy", "method": {"name": "r²SCAN", "program": "dft", "known_error": "On oxides and halides in our tests, it missed measured formation enthalpies by 0.07 eV per atom and volumes by 1% on average. Its competing phases and elements may have used any of our builds. Put on one zero, their energies agreed within 0.13 meV per atom in nine of ten, but about one magnetic run in fifty ended in another state."}, "notes": ["The hull is built from a list of measured and predicted phases of these elements, in the same method. Most of those were relaxed by a learned potential and then loosely by DFT, which in a few left the potential's cell as it was.", "The formation energy leaves out zero-point energy, which matters with so much hydrogen.", "A label such as Na1 counts that element's sites, in the structure's order.", "The formation energy is relative to bcc Na, H₂ molecules, black P (measured enthalpies usually start from red P or else from white P, which lies higher) and O₂ molecules.", "A real form can lie above another if it is made at high pressure or temperature. DFT can also misrank two forms, as r²SCAN puts rutile above anatase, and hcp Co above bcc.", "The gap in r²SCAN is typically 20 to 30% too narrow, by our tests."], "structure": {"cell": {"a": 6.13, "b": 12.277, "c": 9.655, "beta": 92.01}, "sites": [["Na", "4e", 0.0644, 0.1254, 0.4257], ["Na", "4e", 0.2582, 0.0614, 0.029], ["H", "4e", 0.0091, 0.5798, 0.716], ["H", "4e", 0.0777, 0.703, 0.3581], ["H", "4e", 0.1332, 0.6524, 0.6118], ["H", "4e", 0.1665, 0.2246, 0.1602], ["P", "4e", 0.401, 0.0043, 0.6889], ["P", "4e", 0.4559, 0.6796, 0.9907], ["O", "4e", 0.0485, 0.1835, 0.2006], ["O", "4e", 0.0545, 0.5843, 0.6212], ["O", "4e", 0.1793, 0.0213, 0.6229], ["O", "4e", 0.2351, 0.7272, 0.0072], ["O", "4e", 0.3487, 0.2504, 0.5201], ["O", "4e", 0.4308, 0.5087, 0.3403], ["O", "4e", 0.4355, 0.5996, 0.8587], ["O", "4e", 0.4809, 0.0988, 0.3822]], "relaxed_in": "r²SCAN", "before_relaxation": {"source": "a measured one from the Crystallography Open Database", "space_group": "P2_1/c", "cell": {"a": 6.17, "b": 12.358, "c": 9.667, "beta": 92.27}, "sites": [["Na", "4e", 0.0609, 0.1255, 0.4282], ["Na", "4e", 0.2632, 0.0638, 0.0261], ["H", "4e", 0.002, 0.583, 0.701], ["H", "4e", 0.052, 0.695, 0.337], ["H", "4e", 0.137, 0.64, 0.617], ["H", "4e", 0.144, 0.221, 0.164], ["P", "4e", 0.4024, 0.0035, 0.687], ["P", "4e", 0.4564, 0.6782, 0.9905], ["O", "4e", 0.0508, 0.1835, 0.2043], ["O", "4e", 0.0593, 0.584, 0.6187], ["O", "4e", 0.1822, 0.02, 0.6215], ["O", "4e", 0.2384, 0.7257, 0.0041], ["O", "4e", 0.3502, 0.2479, 0.5199], ["O", "4e", 0.4334, 0.5073, 0.3378], ["O", "4e", 0.4365, 0.5969, 0.8618], ["O", "4e", 0.4827, 0.0993, 0.381]]}}, "values": {"formation_energy_eV_per_atom": -1.89, "energy_above_hull_meV_per_atom": 32, "cohesive_energy_eV_per_atom": 4.45, "band_gap_eV": 6.01, "gap_is_direct": true, "least_direct_gap_eV": 6.01, "density_g_per_cm3": 2.19, "volume_Å3_per_atom": 11.35, "magnetic_order": "none", "dimensions_of_bonding": 3, "is_polar": false, "nearest_neighbours_Å": {"H–O": 0.97, "P–O": 1.48, "Na–O": 2.29}, "neighbours": {"Na1 and Na2": "6 O at 2.29 to 2.62 Å", "H1": "1 O at 0.97 Å, facing 1 O at 2.10 Å (O–H···O 155°)", "H2, H3 and H4": "1 O at 0.97 Å, facing 1 O at 1.81 to 1.91 Å (O–H···O 151 to 157°)", "P1 and P2": "4 O at 1.48 to 1.62 Å", "O1": "2 H at 0.97 Å (103° apart) and 2 Na at 2.29 and 2.61 Å (Na–O–Na 115°)", "O2": "2 H at 0.97 Å (107° apart) and 2 Na at 2.37 and 2.38 Å (Na–O–Na 96°)", "O3, O5 and O6": "1 P at 1.48 to 1.50 Å and 2 Na at 2.30 to 2.47 Å", "O4": "1 P at 1.49 Å and 1 Na at 2.33 Å", "O7": "2 P at 1.61 and 1.62 Å (129° apart)", "O8": "2 P at 1.61 and 1.62 Å (135° apart) and 1 Na at 2.62 Å"}, "shortest_distances_of_other_pairs_Å": {"Na–Na": 3.39}, "lowest_mixture_of_other_formulas": [{"formula": "Na2H2P2O7", "space_group": "Fddd", "share_of_atoms": 0.542, "formation_energy_eV_per_atom": -2.112, "structure_is_from": "the Materials Project"}, {"formula": "NaH2PO4·H2O", "space_group": "Pna2_1", "share_of_atoms": 0.458, "formation_energy_eV_per_atom": -1.682, "structure_is_from": "the Materials Project"}], "energy_above_that_mixture_meV_per_atom": 25}, "measured": ["Measured at an unlisted temperature: a = 6.170 Å, b = 12.358 Å, c = 9.667 Å and β = 92.27° (Averbuch-Pouchot and Durif, Journal of Solid State Chemistry, 1985; COD 1007176). The relaxed volume is 1.4% smaller. In the measured cell, the relaxed fractional coordinates put every atom but H within 0.06 Å of its measured place, and every H within 0.28 Å. A measured place of H is often rough, above all where it was found with X-rays, which hardly see H and put it too near the atom that it is bonded to.", "Measured: density 2.36 g/cm³.", "Measured: formation enthalpy -1536.8 kJ/mol for NaH2PO4 (298 K).", "Measured: formation enthalpy -1543.9 kJ/mol for NaH2PO4 (298 K).", "Measured: volume 10.51 Å³/atom (diffraction).", "Measured: volume 11.51 Å³/atom (diffraction)."], "notes_on_the_results": {"notes": ["DFT reaches this structure both by itself and after a learned potential has taken the relaxation's first steps. No distortion of lower symmetry was looked for, except any that an order of spins or orbitals brings, so the crystal may be unstable against one.", "Through its 6 O, Na1 shares edges with 1 Na and 1 P, and corners with 2 Na (Na–O–Na 115 to 117°) and 4 P. Through its 6 O, Na2 shares edges with 2 Na, and corners with 2 Na (Na–O–Na 115 to 117°) and 3 P. Through its 4 O, P1 shares corners with 5 Na and 2 P (P–O–P 129 to 135°). Through its 4 O, P2 shares an edge with 1 Na, and corners with 2 Na and 2 P (P–O–P 129 to 135°).", "The crystal lies 32 meV per atom above another structure of this formula, a measured one (COD 8000213) in space group P2_1/c too but with its atoms arranged differently. That structure has a formation energy of −1.922 eV per atom and 10.4 Å³ per atom, and is listed with 64 atoms in its primitive cell. On its own mesh of k-points, that structure's gap is 6.1 eV in r²SCAN.", "The relaxed crystal is itself among the listed phases, one from the Materials Project, and the Materials Project or the COD lists a sample in its space group.", "No moments survive from a start with parallel spins.", "The band gap is direct, at Γ."]}, "run_times": {"relaxation_and_ground_state": ["The learned potential PET-MAD, first guess at the structure, which DFT may not use (64 atoms): 23 s on 4 vCPUs (AMD EPYC).", "r²SCAN single point, 3 runs (64 atoms): from 10 s (12 k-points, spin-polarised) to 25 s (60 k-points) on 16 vCPUs (AMD EPYC), summing to 50 s.", "r²SCAN relaxation, 2 runs (64 atoms): 25 s (8 k-points, 10 steps) and 31 s (12 k-points, 9 steps) on 16 vCPUs (AMD EPYC).", "r²SCAN single point with band energies, 2 runs (64 atoms, 12 k-points): 7 s (bands at 5 k-points) and 46 s (bands at 63 k-points) on 16 vCPUs (AMD EPYC).", "Together these used 44 vCPU-minutes."]}}